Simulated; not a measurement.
{"formula": "LiNpO2(PO4)", "space_group": "P-1", "property": "orbital make-up of the electronic states", "method": {"name": "r²SCAN+U (U = 1 eV on Np), with Löwdin's projections of the states", "program": "dft", "known_error": "We haven't tested it with a U on an f shell, and without a U another choice of orbitals often changes a share by 10 to 60% of itself, and typically moves a centre by 0.1 eV, or by 0.3 for an early metal's d and 0.7 for a metal's p."}, "notes": ["The DFT code projects the states on free atoms' orbitals, made orthogonal by Löwdin's method, and our own script averages over energy, so counts and shares are approximate.", "A shell's centre is the mean energy of the middle 80% of its filled states, over all its element's atoms, and its marks are the means around their 10% and 90% points. Its count includes its share of the bonds, so a formally empty shell has one too.", "What a shell has below the lowest energy that is counted, as in the 2s bands of N, O and F, is left out, so its count can be short.", "Energies are from the valence-band top, and states are counted down to −12 eV. A shell may have gaps between its marks, so its centre is a mean and needn't be a level. Weight in a distant band can pull a mark far out, and the centre too.", "The U lowers the filled states of the shell that it acts on and raises the empty ones, so these figures depend on its size.", "In reality the 5f states of Np are much changed by spin–orbit coupling and by correlation, which are left out, so their figures are only a rough guide.", "The shares of the highest filled and the lowest empty state are means over any states that are degenerate with them. Those within 0.3 eV can differ, since a flatter band nearby can outweigh that state.", "The rest of the states lies in shells that aren't named, such as most elements' outer s, or in no orbital, as between the atoms. Most metals' empty p shells aren't projected on, so their neighbours' counts and shares take in part of that weight.", "The d shell of Np is wide enough to take in part of the neighbours' states, so its weight in the filled states can be too high.", "The remaining notes are on the crystal's structure and ground state.", "The ground state's moments on neptunium are the spins alone, without the orbital moments that spin–orbit coupling brings. The real moments on neptunium, and their order, may be quite different, or they may vanish.", "With spin–orbit coupling a gap in r²SCAN+U is usually too narrow, so it needn't be nearer the real one than the gap without.", "r²SCAN+U can choose the wrong magnetic order, or give one to a crystal that really has none."], "caution": "The crystal's structure or ground state is in some doubt; see the notes after the results.", "structure": {"cell": {"a": 4.949, "b": 5.157, "c": 9.819, "alpha": 89.79, "beta": 82.27, "gamma": 75.42}, "sites": [["Li", "2i", 0.0624, 0.5513, 0.2257], ["Np", "1a", 0, 0, 0], ["Np", "1h", 0.5, 0.5, 0.5], ["P", "2i", 0.4223, 0.9806, 0.2578], ["O", "2i", 0.171, 0.5228, 0.6011], ["O", "2i", 0.2176, 0.1489, 0.1656], ["O", "2i", 0.2189, 0.6756, 0.0131], ["O", "2i", 0.2844, 0.1334, 0.8267], ["O", "2i", 0.306, 0.7476, 0.3185], ["O", "2i", 0.4482, 0.1619, 0.3751]], "relaxed_in": "r²SCAN+U (U = 1 eV on Np)", "starting_structure": "a guess, made by putting other elements into another crystal's structure, and relaxing or resizing it with learned potentials"}, "values": {"filled_shells": {"Np 6d": {"electrons_per_atom": 1.6, "centre_eV": -3.57, "lower_mark_eV": -6.1, "upper_mark_eV": -2.0}, "Np 5f": {"electrons_per_atom": 3.7, "centre_eV": -1.42, "lower_mark_eV": -3.5, "upper_mark_eV": 0.0}, "P 3p": {"electrons_per_atom": 1.0, "centre_eV": -4.97, "lower_mark_eV": -5.7, "upper_mark_eV": -2.6}, "O 2p": {"electrons_per_atom": 4.7, "centre_eV": -2.63, "lower_mark_eV": -5.6, "upper_mark_eV": -0.6}}, "shares_within_0.3_eV_of_the_valence_band_top_percent": {"Np 5f": 54, "O 2p": 44, "the rest": 2}, "shares_within_0.3_eV_of_the_conduction_band_bottom_percent": {"Np 5f": 88, "O 2p": 9, "P 3p": 1, "the rest": 2}, "shares_of_the_highest_filled_state_percent": {"Np 5f": 81, "O 2p": 18, "the rest": 1}, "shares_of_the_lowest_empty_state_percent": {"Np 5f": 91, "O 2p": 6, "P 3p": 1, "the rest": 2}, "other_spins_edge_below_the_valence_band_top_eV": 0.1, "other_spins_edge_above_the_conduction_band_bottom_eV": 0.45, "top_and_bottom_have_opposite_spins": false}, "ground_state": {"method": "r²SCAN+U", "program": "dft", "energy_above_hull_meV_per_atom": 0, "magnetic_order": "ferromagnetic", "kind_of_order_is_decided_in_this_method": false}, "notes_on_the_results": {"notes": ["The remaining notes are on the crystal's structure and ground state.", "The magnetic order is undecided, since the lowest states are too close to rank with confidence.", "The gap depends on the order: in r²SCAN+U and on the same k-points, another state, with opposed spins and no net moment, has a gap that is 0.09 eV wider.", "The electrons with a U may settle in several states, and this is the lowest that a search found in this cell."]}, "run_times": {"this_property": ["r²SCAN+U single point with density of states (18 atoms, 90 k-points, 792-point k-mesh for the density of states, spin-polarised): 3.5 min on 16 vCPUs (Intel Xeon)."]}}